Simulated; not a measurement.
{"formula": "In3Sb", "space_group": "P6_3/mmc", "property": "optical response and colour of a metal", "method": {"name": "r²SCAN+rVV10", "program": "dft", "known_error": "In our tests on 21 metals, its reflectance near 633 nm missed the measured one by 4 percentage points in the median, but by 19 to 28 in copper, TiN and AuAl₂, and in an earlier test by 38 in VN."}, "notes": ["The spectrum is that of independent particles, without local fields or spin–orbit coupling. The free electrons' damping isn't calculated, but taken as 0.1 eV. The transitions between bands are smeared by 0.1 eV, and their lifetimes, which would smooth peaks and dips, are left out.", "A reflectance is a flat surface's at normal incidence, and the colour is that of its mirror reflection in daylight. They and ε are means over polarisations. The film is free-standing and has that mean ε, and the sunlight is AM1.5G. The sphere is far smaller than the wavelength, and a value for a range is a mean over photon energy.", "The lowest plasmon is taken as the first energy at which ε₁ rises through zero with an ε₂ under 2, or under 5 if that zero is sharp. The strongest peak of energy loss can lie far higher. Over 8 eV ε₁ often grazes zero, so the plasmon can be many eV wide, and another zero could have counted. Its energy hasn't been tested against measurement."], "structure": {"cell": {"a": 6.954, "c": 5.137}, "sites": [["In", "6h", 0.8343, 0.6686, 0.25], ["Sb", "2c", "1/3", "2/3", 0.25]], "relaxed_in": "r²SCAN+rVV10", "starting_structure": "a calculated one from the Alexandria database"}, "values": {"unscreened_plasma_energy_of_free_electrons_eV": 5.25, "least_unscreened_plasma_energy_over_polarisations_eV": 4.45, "polarisation_of_plasmon_and_onset": "along c", "lowest_plasmon_eV": 11.9, "interband_onset_eV": null, "reflectance_percent": {"450 nm": 84, "550 nm": 83, "633 nm": 82, "650 nm": 82}, "permittivity_at_633_nm": {"ε1": -39, "ε2": 37}, "interband_ε2": {"0.5 eV": 116, "0.75 eV": 135, "1 eV": 125, "1.25 eV": 94, "1.5 eV": 63, "2 eV": 34, "3 eV": 9.4, "5 eV": 1.6}, "plasmonic_quality_−ε1/ε2_at_633_nm": 1.1, "colour_CIELAB": {"L*": 93, "a*": 0, "b*": -1, "C*": 1}, "sunlight_absorbed_by_an_opaque_piece_percent": 18, "daylight_through_a_10_nm_film_percent": 9, "width_of_hyperbolic_range_eV": 0.0, "absorption_of_a_small_sphere_in_water_um2_per_um3": {"400 to 700 nm": 4.8, "700 to 1350 nm": 1.5}, "mean_interband_ε2_from_800_to_2500_nm": 109}, "ground_state": {"method": "r²SCAN+rVV10", "program": "dft", "energy_above_hull_meV_per_atom": 137, "magnetic_order": "none"}, "notes_on_the_results": {"notes": ["The free electrons' plasma energy is 5.25 eV (4.4 across c and 6.6 along c). The plasmon is given for light polarised along c, where the crystal conducts best. With the transitions between bands, the lowest plasmon lies at 11.90 eV, where that polarisation's ε₁ rises through zero and ε₂, with the free electrons' part, is 0.16.", "For light polarised along c, the ε₂ of the transitions between bands is already over 1 at 0.3 eV, the lowest energy that is looked at, so no onset is given. A clear window, in which it stays under 1 just above the plasmon, is looked for only where the plasmon lies under 5 eV.", "At 633 nm, depending on the polarisation, it reflects 79% across c and 88% along c, a contrast of 9 points.", "The absorption of a small sphere of it in water has no strong, clear peak between 0.5 and 5 eV, but rises to 64 μm² per μm³ by 5 eV. The sphere's plasmon needs ε₁ near −3.5 and a small ε₂.", "From 0.37 eV to 0.91 eV, ε₁ is negative for one polarisation and positive for another. But to count as hyperbolic it has to be larger in size than ε₂ in both, and no such range is 0.05 eV wide. Within that stretch it comes nearest at 0.56 eV, where ε is 42 + 132i across c and −82 + 136i along c."]}, "run_times": {"this_property": ["r²SCAN+rVV10 single point with independent-particle optics (8 atoms, 441 k-points, 116 bands, k·p interpolation between the k-points): 72 s on 4 vCPUs (Intel Xeon)."]}}